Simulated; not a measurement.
{"formula": "Co5Rh", "space_group": "C2/m", "property": "electric field gradients and quadrupole couplings", "method": {"name": "r²SCAN", "program": "dft", "known_error": "In our tests on 74 crystals, none a known magnet or with a U, 83 quadrupole couplings lay typically 10% from the measured ones, but small ones can be far off, and in four salts with nearly degenerate d orbitals Fe's Mössbauer splittings were mostly 1.6 to 3 times too large."}, "notes": ["The gradients are for atoms at rest. Vzz is the tensor's principal value of largest size. A coupling is the size of eQVzz/h, for the isotope's tabulated quadrupole moment Q (Stone, IAEA, INDC(NDS)-0833, 2021). A site's number counts its element's sites in the structure's order.", "The gradients are those of the magnetic state, whose order, uneven filling of the orbitals or slight distortion can give a site a gradient or an asymmetry that the structure's symmetry forbids. Where it makes a site's atoms differ, the largest is given. An NQR line leaves out the hyperfine field of that order, which would split it.", "The remaining notes are on the crystal's structure and ground state.", "r²SCAN puts the magnetic metals Cr, Fe and Co too low in energy beside many of their compounds, so one that has been made can seem unstable, most of all where that element is among its competing phases.", "r²SCAN can give a metal moments that are too large, or that the real one lacks, and can choose the wrong order."], "caution": "Some of these results are doubtful; see the notes after them.", "structure": {"cell": {"a": 9.033, "b": 2.826, "c": 5.759, "beta": 108.52}, "sites": [["Co", "2a", 0, 0, 0], ["Co", "4i", 0.3229, 0, 0.6732], ["Co", "4i", 0.3311, 0, 0.1522], ["Rh", "2c", 0, 0, 0.5]], "relaxed_in": "r²SCAN", "starting_structure": "a calculated one from the Alexandria database"}, "values": {"sites": {"Co1": {"Vzz_1e21_V_per_m2": -0.71, "asymmetry": 0.66, "Vzz_axis": "along b", "isotope": "59Co", "quadrupole_coupling_size_MHz": 7.26, "highest_NQR_line_MHz": 1.48}, "Co2": {"Vzz_1e21_V_per_m2": 0.8, "asymmetry": 0.17, "Vzz_axis": "at 77° to its shortest bond (to Co)", "isotope": "59Co", "quadrupole_coupling_size_MHz": 8.13, "highest_NQR_line_MHz": 1.74}, "Co3": {"Vzz_1e21_V_per_m2": -0.58, "asymmetry": 0.73, "Vzz_axis": "at 38° to its shortest bond (to Co)", "isotope": "59Co", "quadrupole_coupling_size_MHz": 5.91, "highest_NQR_line_MHz": 1.19}, "Rh": {"Vzz_1e21_V_per_m2": 1.07, "asymmetry": 0.6}}}, "ground_state": {"method": "r²SCAN", "program": "dft", "energy_above_hull_meV_per_atom": 10, "magnetic_order": "ferromagnetic"}, "notes_on_the_results": {"notes": ["By Löwdin's projections, Co1's d orbitals hold 7.71 electrons, and dxy + dx²−y² − (dxz + dyz)/2 − dz² is −0.04, with z along the axis of Vzz; Co2's d orbitals hold 7.68 electrons, and dxy + dx²−y² − (dxz + dyz)/2 − dz² is 0.00, with z along the axis of Vzz; Co3's d orbitals hold 7.67 electrons, and dxy + dx²−y² − (dxz + dyz)/2 − dz² is +0.01, with z along the axis of Vzz. These counts move charge from anions to cations, so they compare only between sites with like neighbours, and to about 0.03 electron. A positive imbalance makes Vzz more positive, but uneven p orbitals, which aren't counted, often outweigh it.", "At Rh, a coarser mesh of k-points may change the gradient by up to a quarter, or by 0.04 × 10²¹ V/m² where it is small.", "The remaining notes are on the crystal's structure and ground state.", "The crystal's relaxation began in space group Cm with 6 atoms in the primitive cell, and ended within 0.03 Å of the higher symmetry of space group C2/m.", "The ground state leaves out spin–orbit coupling, which is strong on Rh, and can change or remove the moments, and with them the order and any gap."]}, "run_times": {"this_property": ["r²SCAN single point with electric field gradients, 2 runs (6 atoms, spin-polarised): 94 s (2,940 k-points) and 2.2 min (6,075 k-points) on 16 vCPUs (AMD EPYC).", "r²SCAN single point (6 atoms, 1,152 k-points, spin-polarised): 46 s on 16 vCPUs (AMD EPYC).", "Together these used 72 vCPU-minutes."]}}